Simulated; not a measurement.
{"formula": "GdFe3(BO3)4", "space_group": "R32", "property": "band gap and magnetic moments under pressure", "method": {"name": "r²SCAN+U (U = 2.5 eV on Fe), from cells of slightly less and more volume with the shape and atoms relaxed, at 0 K", "program": "dft", "known_error": "In our tests of r²SCAN on nine mostly stiff crystals without moments, the gap's dE/d ln V was on average 1.0 eV from the measured one and its dE/dP 7 meV per GPa, though a soft crystal's error per GPa can be many times that, and those tests say nothing of a magnet's slopes."}, "notes": ["The remaining notes are on the crystal's structure and ground state.", "In our tests on oxides, the gap in r²SCAN with a U missed measured ones by 0.5 eV on average, and was about as often too wide as too narrow.", "r²SCAN+U can choose the wrong magnetic order, or give one to a crystal that really has none."], "structure": {"cell": {"a": 9.578, "c": 7.6}, "sites": [["Gd", "3a", 0, 0, 0], ["Fe", "9d", 0.5488, 0, 0], ["B", "3b", 0, 0, 0.5], ["B", "9e", 0.4489, 0, 0.5], ["O", "9e", 0.5923, 0, 0.5], ["O", "9e", 0.8562, 0, 0.5], ["O", "18f", 0.0237, 0.2112, 0.1826]], "relaxed_in": "r²SCAN+U (U = 2.5 eV on Fe)", "starting_structure": "a measured one from the Crystallography Open Database"}, "values": {"gap_slope_with_pressure_meV_per_GPa": 15.9, "gap_slope_with_log_volume_eV": -2.74, "least_direct_gap_slope_with_log_volume_eV": -2.81, "log_moment_slope_with_log_volume": 0.03, "hydrostatic_bulk_modulus_GPa": 172}, "ground_state": {"method": "r²SCAN+U", "program": "dft", "energy_above_hull_meV_per_atom": 10, "band_gap_eV": 2.67, "magnetic_order": "antiferromagnetic"}, "notes_on_the_results": {"notes": ["With 2% less and more volume (steps of 0.02 in ln V), and the shape and atoms relaxed, in the same magnetic order, the pressure changes by +3.59 and −3.30 GPa, which is a bulk modulus of 172 GPa. Each 1% of volume changes a by 0.21% and c by 0.59%.", "The r²SCAN+U gap changes by +52 meV when squeezed and by −58 meV when stretched, so dE/d ln V is −2.74 eV and dE/dP is 15.9 meV per GPa.", "The least direct gap changes by +53 meV when squeezed and by −59 meV when stretched, so its dE/d ln V is −2.81 eV and its dE/dP is 16.3 meV per GPa.", "The integral of the spin density's size, which is 1.06 μB per atom, changes by −0.06% when squeezed and by +0.05% when stretched, so d ln m/d ln V is 0.03."]}, "run_times": {"this_property": ["r²SCAN+U relaxation in a fixed cell, 5 runs (40 atoms, 108 k-points, spin-polarised): from 39 s (3 steps) to 72 s (5 steps) on 16 vCPUs (AMD EPYC), summing to 4.5 min.", "r²SCAN+U single point with band energies, 3 runs (40 atoms, 108 k-points, bands at 25 k-points, spin-polarised): 51 to 60 s each on 16 vCPUs (AMD EPYC), summing to 2.7 min.", "Together these used 1.9 vCPU-hours."]}}